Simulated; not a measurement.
{"fragment": "Al(N(CH3)2)(C2H5)2", "formula": "AlC6H16N", "face": "Al₃Ti(110)", "about": "Part of a network of reactions for the thermal atomic layer deposition of Al3Ti on itself. The slab was cut from the crystal at rev-vdW-DF2's lattice (a = 3.833, c = 8.610 Å), and is 8.1 Å thick, with its lowest 57% of atoms held and Al outermost. In rev-vdW-DF2 it had the lowest surface energy of 23 endings of 9 low-index faces that aren't polar, each in its smallest cell, at chemical potentials midway between those of the film's equilibria with its two neighbouring solids. In rev-vdW-DF2's tests of this slab with Cl, CO and an adatom, a finer k-mesh than the energies' moved an energy of adsorption by up to 0.03 eV (1.9%), a wider cell (where the site was the same) by 0.007 eV (0.5%), and more held layers by 0.07 eV (4.5%), where the percentages are of those energies' mean size.", "method": "Plane-wave PAW DFT. rev-vdW-DF2 made the structures and vibrations, from starts that learned potentials proposed, and r²SCAN+rVV10, optB88-vdW and RPBE are single points on those structures. optB88-vdW is close kin to rev-vdW-DF2, so their agreement shows little, and RPBE has no dispersion, so it binds large fragments too weakly. A star marks what is adsorbed. Each fragment is alone in its cell on a clean face, where a film that grows is crowded and rough. Energies are electronic, with no zero-point energy unless they say so. The slab is Al66Ti18, with its lowest 48 atoms held, in a cell of 1.40 nm² by 27.5 Å, with a dipole correction. Its k-mesh is 2×2 shifted for structures and 3×3 shifted for energies, which are extrapolated from a Gaussian smearing of 0.2 eV. Each energy had a search for lower electronic states. rev-vdW-DF2's also tested for a magnet, and the other methods have spin only where it found one. Free molecules and solids were relaxed in rev-vdW-DF2 too, in cells and meshes of their own, and each method has one cutoff for them and the slab. Atoms count as bonded within 1.22 times the sum of their covalent radii plus 0.1 Å, and hollows of different stacking aren't told apart. Wavenumbers are with the slab held still, so by the reduced mass the stretch of a bond to one of its atoms is too low, by up to about half where that atom is much the lighter.", "search": "The learned potential PET-MAD relaxed 112 starts, which were made by docking it at random sites. It then tried 96 changes to the lowest. Another learned potential relaxed 144 more starts. DFT relaxed 5 of the proposed structures.", "known_errors": ["Against 9 binding energies of H, O and small molecules on Ru, Rh and Ir, derived from measurements, the mean absolute error was 0.33 eV (29% of the mean size) in rev-vdW-DF2, 0.49 (43%) in r²SCAN+rVV10, 0.33 (29%) in optB88-vdW and 0.29 (25%) in RPBE. In rev-vdW-DF2, all of them were too strong. RPBE's error is mostly that of NH₃ and two alkanes, which it binds too weakly or not at all. In rev-vdW-DF2, 7 differences between them of over 0.2 eV (0.61 on average) were 25% off, and 100% had the right sign. So rev-vdW-DF2 missed our pass mark (0.2 eV and 25%, with differences under 50% off and 85% right in sign). Trends between faces are barely tested. No measured case had a halogen, a precursor or a large ligand, or was on Mo or a compound.", "In all 26 whole reactions that were checked against tabulated enthalpies (of metal halides, carbonyls and RuO₄), all four methods put the way from the gaseous precursor to the film too far uphill, by a mean 1.6 to 1.9 eV a molecule (47% to 57% of the mean size). Their spread doesn't show this error, and how it's shared among the steps is unknown.", "A random 75 early fragments were searched again, about three times as hard and from another seed. In rev-vdW-DF2 that found a state over 0.1 eV lower (3% of a mean formation energy) in 6 of them, by at most 0.8 eV. The larger ones among them had had about 50 to 65 starts on PET-MAD, where later ones have 112."], "first_starts_that_became_something_else_on_PET-MAD": {"Al(N(CH3)2)(C2H5)* + C2H5*": 20, "Al(N(CH3)2)* + 2 C2H5*": 1}, "adsorption_energy_eV": {"reaction": "Al(N(CH3)2)(C2H5)2(g) → Al(N(CH3)2)(C2H5)2*", "rev-vdW-DF2": -1.85, "r²SCAN+rVV10": -1.98, "optB88-vdW": -1.9, "RPBE": -0.44, "range": "1.54 eV, 100% of their mean size (0.13 eV without RPBE)", "signs": "agree"}, "formation_energy_eV": {"reaction": "Al(solid) + 6 CH4(g) + NH3(g) → Al(N(CH3)2)(C2H5)2* + 5.5 H2(g)", "rev-vdW-DF2": 2.61, "r²SCAN+rVV10": 3.07, "optB88-vdW": 2.31, "RPBE": 4.89, "range": "2.58 eV, 80% of their mean size (0.76 eV without RPBE)", "signs": "agree"}, "desorption": {"about": "Whole, by detailed balance with an ideal gas, assuming that every collision sticks with no barrier, on 15 sites a nm². It may react sooner. The adsorbate's atoms vibrate harmonically on a rigid slab, with imaginary modes and those under 50 cm⁻¹ raised to that, which understates the entropy of what is loosely bound.", "°C": [200, 300, 400], "rev-vdW-DF2_zero_point_change_on_adsorbing_eV": 0.02, "free_energy_of_adsorption_at_10_Pa_eV": {"rev-vdW-DF2": [-0.34, -0.04, 0.27], "r²SCAN+rVV10": [-0.47, -0.16, 0.14], "optB88-vdW": [-0.39, -0.09, 0.22]}, "log10_rate_constant_per_s": {"rev-vdW-DF2": [0.2, 3.5, 5.8], "r²SCAN+rVV10": [-1.1, 2.4, 4.8], "optB88-vdW": [-0.3, 3.0, 5.4], "range": [1.3, 1.1, 1.0]}, "unbound_at_this_structure_or_too_weakly_bound_for_a_rate_in": ["RPBE"]}, "in_rev-vdW-DF2": {"bonded": "Al to 2 Al and 1 Ti; N to 1 Al", "bonds_to_the_slab_Å": {"Al1–Al(s)": [2.81, 2.87], "Al1–Ti(s)": [3.29], "N20–Al(s)": [2.0]}, "own_bonds_Å": {"Al1–C2": 2.03, "C2–C5": 1.53, "Al1–C9": 2.0, "C9–C12": 1.54, "Al1–N20": 1.99, "C16–N20": 1.48, "N20–C21": 1.47}, "bader_charge_e": -0.51, "bader_charges_e": {"Al1": 1.9, "C2": -0.64, "C5": 0.02, "C9": -0.63, "C12": 0.03, "C16": 0.3, "N20": -1.51, "C21": 0.3}, "work_function_eV": {"clean": 4.3, "with_it": 3.99}, "d_band_centre_of_the_bonded_atoms_when_clean_eV": 1.23, "largest_move_of_a_slab_atom_Å": 0.18, "wavenumbers_cm-1": "42 50 67 74 94 120 122 129 132 171 186 196 210 212 231 255 272 283 304 325 445 471 514 558 587 607 878 888 894 924 933 970 980 1024 1072 1099 1134 1152 1153 1205 1207 1211 1353 1358 1372 1384 1389 1412 1418 1433 1435 1436 1443 1444 1450 1456 2859 2860 2872 2891 2896 2899 2921 2927 2936 2946 2949 2972 2973 2990 2995 2996", "poses_and_their_eV_above_it_on_the_structures_mesh": [["Al to 2 Al and 1 Ti; N to 1 Al", 0.0], ["Al to 2 Al and 1 Ti; C to 1 Al; N to 1 Al", 0.01], ["Al to 2 Al and 1 Ti; N to 1 Al", 0.03]], "structure_Å": "Al1 0.00 0.00 1.99; C2 -1.59 -0.87 2.91; H3 -1.94 -1.85 2.56; H4 -1.14 -1.07 3.90; C5 -2.78 0.09 3.07; H6 -3.27 0.29 2.10; H7 -3.55 -0.31 3.75; H8 -2.47 1.07 3.47; C9 0.43 1.69 2.99; H10 1.39 2.10 2.65; H11 -0.32 2.45 2.71; C12 0.44 1.54 4.52; H13 -0.53 1.18 4.90; H14 0.66 2.49 5.03; H15 1.20 0.81 4.86; C16 1.18 -2.58 2.82; H17 2.00 -3.30 2.69; H18 0.26 -3.02 2.39; H19 1.01 -2.42 3.90; N20 1.50 -1.30 2.15; C21 2.73 -0.74 2.74; H22 3.58 -1.44 2.62; H23 2.59 -0.57 3.82; H24 2.99 0.21 2.26; Ti(s) 0.16 0.60 -1.24; Al(s) -1.22 -1.52 -0.04; Al(s) 1.59 -1.55 0.17"}, "doubts": ["Some of these results are doubtful; see the notes after them."], "notes_on_the_results": {"doubts": ["In DFT 1 of its 5 starts didn't stay whole, and the lowest of those became Al(N(CH3)2)(C2H5)* + C2H5*, so this minimum may be a high and short-lived one, whose energy is no guide to how strongly the face binds it."]}, "run_times": ["a search for a fragment's poses with the learned potential PET-MAD (108 atoms): 808 s on 16 vCPUs (AMD EPYC).", "relaxations with a learned potential, and not DFT (108 atoms): 29 s on one shared H100.", "rev-vdW-DF2 relaxation of a slab, 6 runs (84 to 108 atoms): 22 to 390 s each on 16 vCPUs (AMD EPYC, Intel Xeon).", "rev-vdW-DF2 single point on a slab, with a search for lower electronic states, 4 runs (84 to 108 atoms): 15 to 502 s each on 16 vCPUs (AMD EPYC, Intel Xeon).", "r²SCAN+rVV10 single point on a slab, with a search for lower electronic states, 2 runs (84 to 108 atoms): 85 to 128 s each on 16 vCPUs (AMD EPYC).", "optB88-vdW single point on a slab, with a search for lower electronic states, 2 runs (84 to 108 atoms): 29 to 55 s each on 16 vCPUs (AMD EPYC).", "RPBE single point on a slab, with a search for lower electronic states, 2 runs (84 to 108 atoms): 21 to 80 s each on 16 vCPUs (AMD EPYC).", "rev-vdW-DF2 force constants of an adsorbate by finite differences in the DFT code, 4 runs (108 atoms): 457 to 1,686 s each on 16 vCPUs (AMD EPYC, Intel Xeon)."]}